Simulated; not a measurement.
{"formula": "Hf5Rh4Cu", "space_group": "P4/mmm", "property": "optical response and colour of a metal", "method": {"name": "r²SCAN", "program": "dft", "known_error": "In our tests on 21 metals, its reflectance near 633 nm missed the measured one by 4 percentage points in the median, but by 19 to 28 in copper, TiN and AuAl₂, and in an earlier test by 38 in VN."}, "notes": ["The spectrum is that of independent particles, without local fields or spin–orbit coupling. The free electrons' damping isn't calculated, but taken as 0.1 eV. The transitions between bands are smeared by 0.1 eV, and their lifetimes, which would smooth peaks and dips, are left out.", "A reflectance is a flat surface's at normal incidence, and the colour is that of its mirror reflection in daylight. They and ε are means over polarisations. The film is free-standing and has that mean ε, and the sunlight is AM1.5G. The sphere is far smaller than the wavelength, and a value for a range is a mean over photon energy. The dip is the lowest clear local minimum from 390 to 750 nm, and its place is only rough.", "The lowest plasmon is taken as the first energy at which ε₁ rises through zero with an ε₂ under 2, or under 5 if that zero is sharp. The strongest peak of energy loss can lie far higher. Over 8 eV ε₁ often grazes zero, so the plasmon can be many eV wide, and another zero could have counted. Its energy hasn't been tested against measurement."], "structure": {"cell": {"a": 3.281, "c": 15.908}, "sites": [["Hf", "1a", 0, 0, 0], ["Hf", "2g", 0, 0, 0.2007], ["Hf", "2g", 0, 0, 0.401], ["Rh", "2h", 0.5, 0.5, 0.0991], ["Rh", "2h", 0.5, 0.5, 0.2986], ["Cu", "1d", 0.5, 0.5, 0.5]], "relaxed_in": "r²SCAN", "starting_structure": "a calculated one from the Alexandria database"}, "values": {"unscreened_plasma_energy_of_free_electrons_eV": 5.26, "least_unscreened_plasma_energy_over_polarisations_eV": 3.14, "polarisation_of_plasmon_and_onset": "across c", "lowest_plasmon_eV": 12.33, "interband_onset_eV": null, "reflectance_percent": {"450 nm": 29, "550 nm": 45, "633 nm": 61, "650 nm": 63}, "permittivity_at_633_nm": {"ε1": -7.0, "ε2": 9.9}, "dip_in_reflectance": {"wavelength_nm": 440, "reflectance_percent": 29}, "interband_ε2": {"0.5 eV": 58, "0.75 eV": 45, "1 eV": 36, "1.25 eV": 22, "1.5 eV": 18, "2 eV": 9.2, "3 eV": 7.5, "5 eV": 12}, "plasmonic_quality_−ε1/ε2_at_633_nm": 0.71, "colour_CIELAB": {"L*": 74, "a*": 8, "b*": 20, "C*": 22}, "sunlight_absorbed_by_an_opaque_piece_percent": 38, "daylight_through_a_10_nm_film_percent": 46, "width_of_hyperbolic_range_eV": 0.0, "absorption_of_a_small_sphere_in_water_um2_per_um3": {"400 to 700 nm": 23, "700 to 1350 nm": 5.0}, "mean_interband_ε2_from_800_to_2500_nm": 35}, "ground_state": {"method": "r²SCAN", "program": "dft", "energy_above_hull_meV_per_atom": 58, "magnetic_order": "none"}, "notes_on_the_results": {"notes": ["The free electrons' plasma energy is 5.26 eV (6.0 across c and 3.1 along c). The plasmon is given for light polarised across c, where the crystal conducts best. That polarisation's ε₁ first rises through zero at 2.40 eV, but with an ε₂ of 6.7 that is too damped to count as a plasmon. The lowest zero that is sharp, or has little loss, is the plasmon at 12.33 eV.", "Up to 8 eV, the mean ε₂ of the transitions between bands has a local peak of 17 at 4.5 eV. For light polarised across c, the ε₂ of the transitions between bands is already over 1 at 0.3 eV, the lowest energy that is looked at, so no onset is given. A clear window, in which it stays under 1 just above the plasmon, is looked for only where the plasmon lies under 5 eV.", "Between 0.5 and 5 eV, a small sphere of it in water absorbs with its most prominent peak at 2.25 eV, where its cross-section for each volume is 32 μm² per μm³ and ε is −2.0 + 6.8i for the polarisation that absorbs most. By 5 eV that cross-section has risen further, to 42. The sphere's plasmon needs ε₁ near −3.5 and a small ε₂.", "From 5.60 eV to 5.91 eV, ε₁ is negative for one polarisation and positive for another, and that is the widest of several such stretches. But to count as hyperbolic it has to be larger in size than ε₂ in both, and no such range is 0.05 eV wide. Within that stretch it comes nearest at 5.76 eV, where ε is −1.5 + 10i across c and 0.67 + 9.9i along c."]}, "run_times": {"this_property": ["r²SCAN single point with independent-particle optics (10 atoms, 507 k-points, 209 bands, k·p interpolation between the k-points): 4.6 min on 4 vCPUs (Intel Xeon)."]}}